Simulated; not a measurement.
{"series": "A molecule parts over two of the surface's atoms (the etchant: HBr; the proton's relay: none; the surface: bare GaP(110); the atoms to which its halves are drawn: Ga and P; the earlier steps' gas: HBr)", "what_changes": "the number of earlier steps on that atom", "about": "These values are gathered from the members' own records, and the series may have further members that aren't given here. A pair of members is compared in the methods that have both. The methods disagree on it if two put it in opposite orders, each by more than any stated margin, and it's otherwise too close to tell if one is within that margin. Signs are counted likewise. A percentage is null where the mean size is within the margin. Agreement between methods doesn't show that they're right.", "quantities": [{"quantity": "the adsorption energy, in eV", "methods_and_checks": ["Plane-wave PAW DFT on slabs in the DFT code, with no zero-point terms. A learned potential proposed the structures, r²SCAN+rVV10 converged them, and any other method is a single point on those. This sort of step hasn't been checked against measurements. Where 17 saddles from the same search were set against experiments, mostly for small molecules on silicon and metals, r²SCAN+rVV10's energy from the gas was off by 0.38 eV on average (70% of their mean size), and too low in 16. RPBE has no dispersion term, so can put a state that dispersion binds, as it does a large adsorbed molecule, far too high. The methods' agreement is therefore also counted without it."], "members": [{"member": "0", "r²SCAN+rVV10": -0.43, "HSE06-D3(BJ)": -0.5, "rev-vdW-DF2": -0.36, "RPBE": 0.06, "ωB97M-V": -0.44}, {"member": "1", "note": "Its own record lists a doubt. Its path starts with one bond already parted, for which no saddle was located. On its path the gas has already split at other atoms by the path's start, at -1.79 eV in r²SCAN+rVV10, and the way on to the named cation is uphill. In its path's product the new halogen also bridges to a second cation, Ga50.", "r²SCAN+rVV10": -0.94, "HSE06-D3(BJ)": -0.98, "rev-vdW-DF2": -0.83, "RPBE": -0.3, "ωB97M-V": -0.73}, {"member": "2", "note": "Its own record lists a doubt. Its path starts with one bond already parted, for which no saddle was located. On its path the gas has already split at other atoms by the path's start, at -1.14 eV in r²SCAN+rVV10, and the way on to the named cation is uphill. In its path's product the new halogen also bridges to a second cation, Ga52.", "HSE06-D3(BJ)": -0.83, "rev-vdW-DF2": -0.66, "RPBE": -0.12, "ωB97M-V": -0.65}]}, {"quantity": "the reaction energy, in eV", "methods_and_checks": ["Plane-wave PAW DFT on slabs in the DFT code, with no zero-point terms. A learned potential proposed the structures, r²SCAN+rVV10 converged them, and any other method is a single point on those. This sort of step hasn't been checked against measurements. Where 17 saddles from the same search were set against experiments, mostly for small molecules on silicon and metals, r²SCAN+rVV10's energy from the gas was off by 0.38 eV on average (70% of their mean size), and too low in 16. RPBE has no dispersion term, so can put a state that dispersion binds, as it does a large adsorbed molecule, far too high. The methods' agreement is therefore also counted without it."], "members": [{"member": "0", "note": "Its path ends as Br (on 1 Ga) + H (on 1 P). It's to the lowest product found, which is at another bond or site than the path. The path's own is -1.55 eV in r²SCAN+rVV10.", "r²SCAN+rVV10": -1.74, "HSE06-D3(BJ)": -1.83, "rev-vdW-DF2": -1.55, "RPBE": -1.1, "ωB97M-V": -1.74}, {"member": "1", "note": "Its own record lists a doubt. On its path the gas has already split at other atoms by the path's start, at -1.79 eV in r²SCAN+rVV10, and the way on to the named cation is uphill. In its path's product the new halogen also bridges to a second cation, Ga50. Its path ends as *GaBr–Br + H (on 1 P), where Br63 is shared with Ga50.", "r²SCAN+rVV10": -0.8, "HSE06-D3(BJ)": -0.74, "rev-vdW-DF2": -0.74, "RPBE": -0.39}, {"member": "2", "note": "Its own record lists a doubt. On its path the gas has already split at other atoms by the path's start, at -1.14 eV in r²SCAN+rVV10, and the way on to the named cation is uphill. Its path ends as *GaBr₂–Br + H (on 1 P), where Br65 is shared with Ga52. It's to the lowest product found, which is at another bond or site than the path. The path's own is -0.44 eV in r²SCAN+rVV10. The lowest product also has Ga54–Br61 formed, and Ga49–P55 parted, which its energy includes. The lowest product found is another form of *GaBr₂–Br + H (on 1 P).", "r²SCAN+rVV10": -1.06, "HSE06-D3(BJ)": -1.08, "rev-vdW-DF2": -0.91, "RPBE": -0.5, "ωB97M-V": -1.09}]}]}